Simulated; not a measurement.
{"formula": "InGa2Sn3", "space_group": "Pn-3m", "property": "Bader charges", "method": {"name": "r²SCAN, with Bader's analysis of the density", "program": "our DFT code", "known_error": "In our tests on over 100 crystals, our DFT code's and VASP's mean charges of an element differed by 0.01 e in the median, and by about 0.3 e at most, in perchlorates, where our DFT code's match a calculation with all the electrons."}, "notes": ["A Bader charge is not an oxidation state: in a salt it's usually smaller, and in an alloy it also counts how the atoms share the space.", "Our own script averages the atoms' charges, and gives any maximum of the density on a bond between two like atoms of a non-metal or metalloid to those atoms.", "Electrons between the atoms, as in an electride, count as an atom's unless the density has a maximum there.", "The values leave out spin–orbit coupling.", "The remaining notes are on the crystal's structure and ground state.", "r²SCAN puts grey tin, the reference for Sn, about 0.1 eV per atom too far below white tin, the metal (against the real difference in Mehl et al., arXiv:2010.07168). So a metal's formation energy can be about 0.1 eV too high for each Sn atom, as our fit to measured intermetallics also finds, with a wide scatter. That changes its energy above the hull only where elemental Sn is a competing phase."], "structure": {"origin_choice": 2, "cell": {"a": 6.819}, "sites": [["In", "2a", 0.25, 0.25, 0.25], ["Ga", "4b", 0, 0, 0], ["Sn", "6d", 0.25, 0.75, 0.75]], "relaxed_in": "r²SCAN", "starting_structure": "a calculated one from the Alexandria database"}, "values": {"mean_charges_e": {"In": 0.19, "Ga": -0.16, "Sn": 0.05}, "mean_basin_volumes_Å3": {"In": 27.2, "Ga": 20.8, "Sn": 29.9}}, "ground_state": {"method": "r²SCAN", "program": "our DFT code", "energy_above_hull_meV_per_atom": 162, "magnetic_order": "none"}, "run_times": {"this_property": ["Our DFT code, r²SCAN single point with Bader charges (12 atoms, 250 k-points): 15 s on 4 vCPUs (Intel Xeon)."]}}